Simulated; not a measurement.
{"formula": "Ag3RhCl2F6", "space_group": "C2/m", "property": "magnetic ordering temperature, exchange couplings and magnons", "method": {"name": "r²SCAN linear response, with a classical Monte Carlo", "program": "The DFT code and UppASD 6.0.2"}, "notes": ["These values belong to the calculated collinear order, which may well not be the real one, and another order would have others.", "The spins are turned slightly, with all the electrons free to relax, and the energy is mapped on E = −Σ J e·e over pairs of unit vectors, so a positive J favours parallel spins.", "The Curie–Weiss temperature is much rougher than an ordering temperature, and can have the wrong sign where couplings compete.", "A coupling's neighbours are the number of such pairs that an atom of its first site has, on average.", "An element's sites are numbered as they come in the structure.", "The remaining notes are on the crystal's structure and ground state.", "Without a U, r²SCAN can turn an insulating oxide or halide with moments into a metal.", "r²SCAN can give a metal moments that are too large, or that the real one lacks, and can choose the wrong order."], "caution": "Some of these results are doubtful; see the notes after them.", "values": {"curie_temperature_K": 55, "mean_field_temperature_K": 71, "curie_weiss_temperature_K": 71, "model_keeps_the_order": true, "magnon_bandwidth_meV": 41, "spin_wave_stiffness_meV_Å2": 163, "exchange_stiffness_pJ_per_m": 0.53, "mean_spins_with_what_they_induce_μB": {"Rh": 1.59}, "chief_couplings": [{"pair": "Rh–Rh", "distance_Å": 4.74, "neighbours": 2, "J_meV": 3.18}, {"pair": "Rh–Rh", "distance_Å": 6.5, "neighbours": 2, "J_meV": -0.17}, {"pair": "Rh–Rh", "distance_Å": 7.11, "neighbours": 4, "J_meV": 2.09}, {"pair": "Rh–Rh", "distance_Å": 8.05, "neighbours": 4, "J_meV": 0.36}, {"pair": "Rh–Rh", "distance_Å": 8.43, "neighbours": 4, "J_meV": 0.21}, {"pair": "Rh–Rh", "distance_Å": 8.66, "neighbours": 4, "J_meV": 0.35}, {"pair": "Rh–Rh", "distance_Å": 13.64, "neighbours": 2, "J_meV": 0.22}]}, "structure": {"cell": {"a": 12.636, "b": 6.502, "c": 4.744, "beta": 91.87}, "sites": [["Ag", "2a", 0, 0, 0], ["Ag", "4f", 0.25, 0.25, 0.5], ["Rh", "2d", 0, 0.5, 0.5], ["Cl", "4i", 0.1856, 0, 0.8405], ["F", "4i", 0.3744, 0, 0.268], ["F", "8j", 0.0687, 0.2847, 0.2909]], "relaxed_in": "r²SCAN", "starting_structure": "a calculated one from the Alexandria database"}, "ground_state": {"method": "r²SCAN", "program": "dft", "energy_above_hull_meV_per_atom": 0, "magnetic_order": "ferromagnetic"}, "notes_on_the_results": {"notes": ["An oxide or a halide without a gap is often a false metal, whose couplings can be far from the real crystal's.", "In this calculation it is a metal. The moments on Ag1 (0.11 μB), Ag2 (0.16 μB) and Cl (0.11 μB) count as induced, and not as spins. Induced moments are by Hirshfeld's partitioning.", "All of one atom's couplings add up to: Rh +18.3 meV. The model fades them out between 12 and 24 Å, and each sum is of the faded ones, though the chief couplings are given whole.", "In the model this order is stable against every small turn, so no spiral, canting or other order lies lower.", "The magnons are from linear spin-wave theory without anisotropy. Their stiffness is the geometric mean of three principal values that run from 93 to 310 meV Å². The higher magnons would be broadened by the electrons' spin flips.", "The response is on a k-mesh of 512 points, with a smearing of 0.1 eV.", "A metal's distant couplings converge slowly. In our test on 142 metals of up to 16 atoms, by the force theorem, a k-mesh 1.5 times as fine, with the couplings faded out by 36 Å, changed the mean-field temperature by a median 1%. It changed those stiffnesses and magnon speeds that we would give as values by a median 3%, and one in ten by over 14%, and it reversed the order's stability against small turns in 9 of the metals.", "The remaining notes are on the crystal's structure and ground state.", "The ground state leaves out spin–orbit coupling, which is strong on Rh, and can change or remove the moments, and with them the order and any gap."]}, "run_times": {"this_property": ["r²SCAN single point (12 atoms, 80 k-points, spin-polarised, light settings): 18 s on 4 vCPUs (Intel Xeon).", "r²SCAN single point with exchange couplings (12 atoms, 512 k-points, spin-polarised): 3.9 min on 16 vCPUs (Intel Xeon).", "UppASD, classical Heisenberg Monte Carlo temperature scan with the model's ground state and spin waves (1 spin and 147 couplings per cell, supercells of some thousands of spins): 2.1 min on 2 vCPUs (AMD EPYC).", "Together these used 67 vCPU-minutes."]}}